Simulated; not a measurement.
{"formula": "Ti2TaNb", "space_group": "Cmcm", "property": "magnetic moments under pressure", "method": {"name": "r²SCAN, from cells of slightly less and more volume with the shape and atoms relaxed, at 0 K", "program": "dft", "known_error": "In our tests of r²SCAN on three strongly magnetic metals, the net moment's fall with pressure was within 12% of the measured one in two of them, but three times too small in YFe₂, and in 29 crystals whose d ln m/d ln V was 1 or more, another meta-GGA found no magnetic order in half, and typically differed by a factor of two in the rest."}, "notes": ["The values leave out spin–orbit coupling.", "The remaining notes are on the crystal's structure and ground state.", "r²SCAN can give a metal moments that are too large, or that the real one lacks, and can choose the wrong order."], "caution": "The crystal's structure or ground state is in some doubt; see the notes after the results.", "values": {"log_moment_slope_with_log_volume": 1.31, "hydrostatic_bulk_modulus_GPa": 143}, "structure": {"cell": {"a": 9.525, "b": 8.85, "c": 3.361}, "sites": [["Ti", "8g", 0.2518, 0.1249, 0.25], ["Ta", "4c", 0, 0.3722, 0.25], ["Nb", "4c", 0, 0.8785, 0.25]], "relaxed_in": "r²SCAN", "starting_structure": "a calculated one from the Alexandria database"}, "ground_state": {"method": "r²SCAN", "program": "dft", "energy_above_hull_meV_per_atom": 60, "magnetic_order": "ferromagnetic"}, "notes_on_the_results": {"notes": ["With 2% less and more volume (steps of 0.02 in ln V), and the shape and atoms relaxed, in the same magnetic order, the pressure changes by +2.98 and −2.75 GPa, which is a bulk modulus of 143 GPa. Each 1% of volume changes a by 0.44%, b by 0.23% and c by 0.32%.", "The integral of the spin density's size, which is 0.57 μB per atom, changes by −2.48% when squeezed and by +2.77% when stretched, so d ln m/d ln V is 1.31. The net moment changes by −0.032 and +0.039 μB per formula unit.", "The remaining notes are on the crystal's structure and ground state.", "Another structure of this formula, one from OQMD in space group F-43m, lies 17 meV per atom below the crystal."]}, "run_times": {"this_property": ["r²SCAN relaxation in a fixed cell, 8 runs (8 atoms, 640 k-points, spin-polarised): from 23 s to 45 s (both of those: 3 steps) on 16 vCPUs (Intel Xeon), summing to 4.7 min."]}}